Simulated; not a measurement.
{"title": "On bare rutile TiO₂(110), BBr₃ converts the oxide: one Ti atom leaves with Br ligands, and the rest of the reagent stays", "sort": "conversion", "process": "A model of a step in thermal atomic layer etching. Materials and reagents are varied systematically, so this pair needn't be a known or workable etch.", "surface": "bare rutile TiO₂(110). The reacting atom is one of the top Ti atoms, chosen for its low coordination. It starts with 5 O as neighbours.", "notation": "Each energy is that of its equation's right side less the left, so it's negative where energy is released. What isn't in square brackets is a gas.", "series": [{"series": "On oxides, BBr₃ converts the oxide: a metal atom leaves with Br ligands, and the rest of the reagent stays", "what_changes": "the surface", "here": "bare rutile TiO₂(110)"}, {"series": "On the (110) face of a rutile dioxide, BBr₃ converts the oxide: a metal atom leaves with Br ligands, and the rest of the reagent stays", "what_changes": "the compound", "here": "TiO₂"}], "method": {"slab": "The slab was cut from the bulk crystal, with 3 trilayers, of which the lowest is held. Its back has split water, which stands in for the crystal below. For this record DFT relaxed all but the 54 held atoms of the slab's 126 (Ti₃₆H₁₂O₇₈), in a periodic cell of 10.97 by 10.97 Å at 72° (1.15 nm²) that is 30 Å high.", "dft": "Plane-wave PAW DFT in our DFT code, with a cutoff of 570 eV (around which the plane waves fade out), the Γ point alone, Gaussian smearing of 0.02 eV and a dipole correction. Each gas is one molecule in a box, at the same cutoff. Structures were converged on r²SCAN+rVV10's own forces, to 0.03 eV/Å unless a doubt says otherwise, by our optimiser, in which a learned potential only chooses the next point. Each energy is then a single point with a search for lower electronic states, magnetic ones included. The values in HSE06-D3(BJ), rev-vdW-DF2, RPBE and ωB97M-V are such single points on r²SCAN+rVV10's structures, and not those methods' own minima or saddles. RPBE has no dispersion term, so can put a state that dispersion binds, as it does a large adsorbed molecule, far too high.", "search": "Each changed surface was searched with the potential PET-MAD-S 1.6, learned from r²SCAN without spin, with D3(BJ) added, in 672 relaxations from random starts, short hot dynamics, ligands placed anew and hops of anions. Only forms in which every ligand is whole and bonded to some metal atom or the new centre, and no other metal atom has moved by over 1.6 Å, were counted. Those counts include a deeper search, from new starts and with more moves of anions, for the surface with 2 B in place of its Ti atom, and 2 Br adsorbed. Molecules' shapes and spins were searched with the learned potential OrbMol-v2. DFT relaxed the lowest one or few of each, and its own lowest is given. A lower form may exist."}, "known_errors": ["This sort of step hasn't been checked against measurements on surfaces.", "A search with twice the effort and another seed led DFT to a form of one of the changed surfaces over 0.1 eV lower in 11 of 46 repeated cases (by up to 1.33 eV). Those repeats were made without any deeper search. On halides, slabs with 1.5 to 2.1 times the atoms changed 12 cases' energies by 0.076 eV on average (2.1% of their mean size), and by at most 0.22. VASP, on the same structures and where it found the same total moments, changed 26 cases' energies by 0.035 eV on average (1.3% of their mean size), and by at most 0.18. A finer k-mesh changed 24 cases' energies by 0.007 eV on average (0.2% of their mean size), and by at most 0.08.", "With two or more ligands on the atom, one search alone can miss a far lower form. ", "Molecules and crystals passed our check of the changes between like cases, against measured or tabulated enthalpies, which include the vibrations that these energies lack. r²SCAN+rVV10's mean errors, with their shares of the enthalpies' mean size, were 0.17 eV (5%) for 19 sublimations of halides, 0.10 eV (9%) for 13 gaseous dimers and adducts, 0.31 eV (33%) for 9 gas reactions that each exchange two to four F for Cl (half of it from InF₃ alone) and 0.33 eV (35%) for 4 reactions that form gaseous acetylacetonates. In the first two groups its values mostly lie above the enthalpies. On r²SCAN+rVV10's structures the four shares were 4, 8, 50 and 52% in HSE06-D3(BJ); 11, 10, 39 and 46% in rev-vdW-DF2; 43, 42, 41 and 53% in RPBE; 4, 5, 35 and 24% in ωB97M-V.", "Energies are electronic ones, extrapolated to no smearing, with no zero-point, thermal or entropy terms and no spin–orbit coupling. They hold for this slab and coverage, and the slab's size wasn't varied for this case.", "These are differences between minima. No barrier was calculated, nor any decomposition of the ligands, and each gas is the one written molecule, though some would condense or form larger ones.", "A conversion counts from the free reagent and the bare surface, so it includes the binding of all that stays. The merely adsorbed reagent may lie far lower, so a negative value doesn't show that the oxide is etched."], "doubts": ["Some of these results are doubtful; see the notes after them."], "values": [{"quantity": "energy of the conversion", "definition": "[the starting surface] + 2 BBr₃ → [the surface with 2 B in place of its Ti atom, and 2 Br adsorbed] + TiBr₄", "eV": {"r²SCAN+rVV10": -3.85, "HSE06-D3(BJ)": -3.67, "rev-vdW-DF2": -3.65, "RPBE": -2.45, "ωB97M-V": -3.63}, "agreement": "The 4 methods with dispersion agree on the sign, and span 0.22 eV, or 6% of r²SCAN+rVV10's value. RPBE, without dispersion, has the same sign as r²SCAN+rVV10."}], "states": {"about": "All of these are r²SCAN+rVV10's, unless a key names another method. An atom's number is its place in the cell, and a bonded neighbour is any atom within about 1.3 times the sum of the covalent radii. A slab's gap and edges are those of the whole thin slab at its k-points, surface states and underside included, so they aren't the material's own. Where a molecule has no bound empty level, its LUMO is a state of its box. The dipole is the whole cell's, and is positive where its positive end is on top. Numbers differ from state to state. Positions are those of the reacting atom, its ligands and their bonded neighbours, or of the atoms around a vacancy, with the vacuum along +z.", "each": [{"state": "the starting surface", "formula": "Ti₃₆H₁₂O₇₈", "bonded_neighbours_Å": {"Ti98": "O86 1.79, O110 1.94, O109 1.94, O119 1.94, O118 1.94"}, "bonds_that_tie_it_to_the_surface_Å": {"Ti98": [1.79, 1.94, 1.94, 1.94, 1.94]}, "bader_charges_e": {"Ti98": 2.33}, "gap_eV": {"r²SCAN+rVV10": 2.27, "HSE06-D3(BJ)": 3.43}, "band_edges_from_the_vacuum_eV": {"r²SCAN+rVV10": {"highest_filled": -7.53, "lowest_empty": -5.26}, "HSE06-D3(BJ)": {"highest_filled": -8.27, "lowest_empty": -4.84}}, "dipole_e_Å": -0.52, "positions_Å": "O86 2.40 1.74 12.84; Ti98 2.40 1.73 14.64; O109 0.49 1.84 14.97; O110 2.87 3.58 14.97; O118 1.93 -0.13 14.95; O119 4.31 1.62 14.95"}, {"state": "BBr₃", "formula": "BBr₃", "bonded_neighbours_Å": {"B1": "Br4 1.90, Br3 1.90, Br2 1.90"}, "bader_charges_e": {"B1": 1.73, "Br4": -0.58}}, {"state": "the surface with 2 B in place of its Ti atom, and 2 Br adsorbed", "formula": "Ti₃₅B₂H₁₂O₇₈Br₂", "other_starts_relaxed_by_dft_lie_higher_by_eV": [0.09, 0.14, 0.15, 0.18], "bonded_neighbours_Å": {"B126": "O86 1.45, O117 1.49, O118 1.49, O95 1.53", "B127": "O108 1.38, O109 1.38, O121 1.40, Ti103 2.45, Ti102 2.45"}, "bonds_that_tie_it_to_the_surface_Å": {"B126": [1.45, 1.49, 1.49, 1.53], "B127": [1.38, 1.38, 1.4]}, "ligands'_bonds_to_metal_atoms_Å": ["Br: Br128–Ti97 2.38", "Br: Br129–Ti98 2.38"], "bader_charges_e": {"B126": 2.43, "B127": 2.41, "Br128": -0.45, "Br129": -0.45, "sum over the ligands": -0.89}, "gap_eV": {"r²SCAN+rVV10": 2.03, "HSE06-D3(BJ)": 2.91}, "band_edges_from_the_vacuum_eV": {"r²SCAN+rVV10": {"highest_filled": -7.87, "lowest_empty": -5.85}, "HSE06-D3(BJ)": {"highest_filled": -8.38, "lowest_empty": -5.47}}, "dipole_e_Å": -0.88, "positions_Å": "O86 2.58 1.48 12.85; O95 4.04 -0.51 13.50; Ti97 0.20 0.11 14.92; Ti98 4.61 3.34 14.92; Ti102 -0.98 3.59 14.86; Ti103 1.65 5.51 14.86; O108 0.57 2.09 14.80; O109 2.61 3.58 14.80; O117 2.10 -0.01 14.69; O118 4.15 1.49 14.69; O121 0.67 4.09 15.92; B126 3.17 0.68 13.91; B127 1.39 3.11 15.23; Br128 0.20 0.18 17.30; Br129 4.54 3.36 17.30"}, {"state": "TiBr₄", "formula": "TiBr₄", "bonded_neighbours_Å": {"Ti1": "Br5 2.32, Br4 2.32, Br2 2.32, Br3 2.32"}, "bader_charges_e": {"Ti1": 1.87, "Br2": -0.47, "Br3": -0.47, "Br4": -0.47, "Br5": -0.47}, "homo_lumo_gap_eV": {"r²SCAN+rVV10": 3.4, "HSE06-D3(BJ)": 4.3}, "positions_Å": "Ti1 7.74 7.34 7.64; Br2 6.14 6.38 6.25; Br3 7.36 9.63 7.79; Br4 7.60 6.39 9.75; Br5 9.85 6.96 6.76"}]}, "notes_on_the_results": {"doubts": ["Binding on this face swings with the number of layers. On the bare slab, split water is bound about 0.1 eV (8%) more strongly than the mean for six and seven layers, and NH₃ within 2% of it. The slab's highest filled level lies in its lower half, about 0.3 eV inside the upper half's gap."]}, "run_times": ["r²SCAN+rVV10 relaxation in our DFT code, with the learned potential PET-MAD choosing the steps, 6 runs (126 to 129 atoms): 57 to 148 s each on 16 vCPUs (AMD EPYC, Intel Xeon).", "r²SCAN+rVV10 single point in our DFT code, with a search for lower electronic states, 6 runs (126 to 129 atoms): 87 to 343 s each on 16 vCPUs (AMD EPYC, Intel Xeon).", "search for low forms with the learned potential PET-MAD and D3(BJ), 4 runs (129 atoms): 3,879 to 6,318 s each on 16 vCPUs (AMD EPYC).", "search for low forms with the learned potential PET-MAD and D3(BJ) (126 atoms): 2,694 s on 32 vCPUs (AMD EPYC).", "rev-vdW-DF2 single point in our DFT code, with a search for lower electronic states, 2 runs (126 to 129 atoms): 41 to 77 s each on 16 vCPUs (AMD EPYC, Intel Xeon).", "RPBE single point in our DFT code, with a search for lower electronic states, 2 runs (126 to 129 atoms): 26 to 34 s each on 16 vCPUs (AMD EPYC).", "HSE06-D3(BJ) single point in our DFT code, with a search for lower electronic states (126 atoms): 19 s on one H200.", "ωB97M-V single point in our DFT code, with a search for lower electronic states (126 atoms): 35 s on one H100.", "search for a molecule's low forms with the learned potential OrbMol-v2, 2 runs (4 to 5 atoms): 10 to 11 s each on 8 vCPUs (AMD EPYC).", "r²SCAN+rVV10 relaxation of a molecule in our DFT code, with the learned potential OrbMol-v2 choosing the steps, 2 runs (4 to 5 atoms): 14 to 39 s each on 16 vCPUs (AMD EPYC, Intel Xeon).", "r²SCAN+rVV10 single point of a molecule in our DFT code, with a search for lower electronic states, 2 runs (4 to 5 atoms): 34 to 74 s each on 8 vCPUs (AMD EPYC, Intel Xeon).", "rev-vdW-DF2 single point of a molecule in our DFT code, with a search for lower electronic states, 2 runs (4 to 5 atoms): 21 to 45 s each on 8 vCPUs (AMD EPYC, Intel Xeon).", "RPBE single point of a molecule in our DFT code, with a search for lower electronic states, 2 runs (4 to 5 atoms): 10 to 18 s each on 8 vCPUs (AMD EPYC, Intel Xeon).", "HSE06-D3(BJ) single point of a molecule in our DFT code, with a search for lower electronic states (4 atoms): 11 s on one H200.", "ωB97M-V single point of a molecule in our DFT code, with a search for lower electronic states (4 atoms): 12 s on one H200.", "HSE06-D3(BJ) single point in our DFT code, with a search for lower electronic states (129 atoms): 622 s on 16 vCPUs (AMD EPYC).", "ωB97M-V single point in our DFT code, with a search for lower electronic states (129 atoms): 3,480 s on 16 vCPUs (Intel Xeon).", "HSE06-D3(BJ) single point of a molecule in our DFT code, with a search for lower electronic states (5 atoms): 21 s on 16 vCPUs (AMD EPYC).", "ωB97M-V single point of a molecule in our DFT code, with a search for lower electronic states (5 atoms): 73 s on 16 vCPUs (Intel Xeon)."]}